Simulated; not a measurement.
{"formula": "Sn", "space_group": "I4_1/amd", "property": "surface energy and work function", "of": {"face": "(1 1 0)", "termination": "half a plane of Sn, with Sn at 2.08 Å beneath it as cut"}, "method": {"name": "r²SCAN on a slab", "program": "dft", "known_error": "In our r²SCAN tests, work functions were 0.2 eV too low on average and up to 0.7 (37 faces of 16 crystals), and five elements' mean surface energies within 21% of measurement; compounds' are untested."}, "notes": ["The surface stress is rough: in our test on one face of a metal, it went from 0.8 to 1.9 N/m with the mesh and the thickness.", "The cut leaves half of one plane on each side, and a face that ends in a whole plane can have very different values. The measurements needn't be of this ending.", "The cut breaks 15.1 Sn–Sn (3.05 Å) bonds per nm², for the two new faces together.", "The slab is bare and stoichiometric. A learned potential (PET-OMat) chose its cut and starting positions, from which r²SCAN relaxed it, with its middle held. A reconstruction may have been missed, and no other thickness was tried.", "The values leave out spin–orbit coupling.", "The remaining notes are on the crystal's structure and ground state.", "A real form can lie above another if it is made at high pressure or temperature. DFT can also misrank two forms, as r²SCAN puts rutile above anatase, and hcp Co above bcc.", "r²SCAN puts grey tin, the reference for Sn, about 0.1 eV per atom too far below white tin, the metal (against the real difference in Mehl et al., arXiv:2010.07168). So a metal's formation energy can be about 0.1 eV too high for each Sn atom, as our fit to measured intermetallics also finds, with a wide scatter. That changes its energy above the hull only where elemental Sn is a competing phase."], "caution": "The crystal's structure or ground state is in some doubt; see the notes after the results.", "values": {"surface_energy_J_per_m2": 0.58, "work_function_eV": 4.16, "tensile_surface_stress_averaged_over_directions_N_per_m": 0.5, "outer_atoms_move_out_from_slab_middle_A": {"Sn": 0.2}}, "measured": ["The measured work function is 4.31 eV, at room temperature, by photoemission, on a polycrystalline film (Nazarzahdemoafi et al., arXiv:1510.08391, 2015).", "A measured value depends on the face, and on how clean and flat the surface was.", "Measured on Sn (I41/amd): mean surface energy 0.68 J/m² (polycrystal).", "Measured on Sn (I41/amd): mean surface energy 0.69 J/m².", "Measured on Sn (I41/amd): work function 4.43 eV (contact potential difference).", "Measured on Sn (I41/amd): work function 4.39 eV (mean of literature values).", "Measured on Sn (I41/amd): work function 4.35 eV."], "structure": {"origin_choice": 2, "cell": {"a": 5.881, "c": 3.19}, "sites": [["Sn", "4a", 0, 0.75, 0.125]], "relaxed_in": "r²SCAN", "starting_structure": "a measured one from the Crystallography Open Database", "slab": {"atoms": 16, "thickness_A": 16.6, "surface_cell": {"a": 3.19, "b": 8.32, "gamma": 90.0}}}, "ground_state": {"method": "r²SCAN", "program": "dft", "energy_above_hull_meV_per_atom": 126, "magnetic_order": "none"}, "notes_on_the_results": {"notes": ["Another cut of this face gives 0.59 J/m².", "The remaining notes are on the crystal's structure and ground state.", "Another structure of this formula, a measured one (COD 9008568) in space group Fd-3m, lies 126 meV per atom below the crystal."]}, "run_times": {"this_property": ["The learned potential PET-OMat, first guess at the structure, which DFT may not use (2 atoms): 9 s on 4 vCPUs (AMD EPYC).", "The learned potential PET-OMat, screening and relaxations of candidate slabs, 3 runs (at most 112 atoms): from 33 s (1 face) to 3.4 min (12 faces) on 16 vCPUs (AMD EPYC), summing to 4.5 min.", "r²SCAN relaxation in a fixed cell, 5 runs (cell with vacuum): from 40 s (10 atoms, 84 k-points, 4 steps) to 20 min (20 atoms, 48 k-points, 24 steps) on 16 vCPUs (Intel Xeon), summing to 25 min.", "r²SCAN single point, 4 runs (cell with vacuum): from 17 s (8 atoms, 221 k-points) to 46 s (20 atoms, 85 k-points) on 16 vCPUs, summing to 1.7 min.", "r²SCAN single point, 6 runs: from 23 s (4 atoms, 1,904 k-points) to 54 s (10 atoms, 170 k-points, cell with vacuum) on 4 vCPUs, summing to 4.5 min.", "Together these used 8.5 vCPU-hours.", "These runs were for 5 cuts of its faces together."]}}